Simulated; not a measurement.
{"formula": "Na2AuSb", "space_group": "Cmcm", "property": "effective masses", "method": {"name": "r²SCAN+rVV10 without spin–orbit coupling or phonons, as the bare bands' conductivity masses, averaged over each edge's carriers at 300 K", "program": "The DFT code and BoltzTraP2 26.3.1", "known_error": "In our tests against HSE06 with spin–orbit coupling, r²SCAN's mean masses were 8% off for the electrons of 12 semiconductors and 13% off for the holes of nine, which were mostly too light."}, "notes": ["A carrier's mass is the harmonic mean over directions.", "The distance to the next band is the least at one k-point, among the states within 0.1 eV of the edge.", "Spin–orbit coupling on its heavy atoms can change the masses markedly.", "Coordinates of k are in the reciprocal axes of the conventional cell.", "The remaining notes are on the crystal's structure and ground state.", "Without spin–orbit coupling, a narrow gap in r²SCAN+rVV10 of a compound of Sb, Te, Hg or Tl can be too wide as well as too narrow.", "With spin–orbit coupling a gap in r²SCAN+rVV10 is usually too narrow, so it needn't be nearer the real one than the gap without."], "values": {"electron_mass_mₑ": 0.23, "electron_masses_by_direction_mₑ": {"along c": 0.1, "along a": 0.64, "along b": 0.85}, "electron_density_of_states_mass_mₑ": 0.4, "effective_density_of_conduction_states_at_300_K_per_cm3": 6.4e+18, "conduction_bottom_at": "Γ", "distance_to_the_next_conduction_band_eV": 0.18, "hole_mass_mₑ": 0.33, "hole_masses_by_direction_mₑ": {"along c": 0.14, "along a": 0.95, "along b": 1.2}, "hole_density_of_states_mass_mₑ": 0.94, "effective_density_of_valence_states_at_300_K_per_cm3": 2.3e+19, "valence_top_at": "zone-boundary point k = (1, 0, 0)", "distance_to_the_next_valence_band_eV": 0.13}, "structure": {"cell": {"a": 9.181, "b": 7.519, "c": 5.82}, "sites": [["Na", "8g", 0.1784, 0.3365, 0.25], ["Au", "4a", 0, 0, 0], ["Sb", "4c", 0, 0.7019, 0.25]], "relaxed_in": "r²SCAN+rVV10", "starting_structure": "a measured one from the Crystallography Open Database"}, "ground_state": {"method": "r²SCAN+rVV10", "program": "dft", "energy_above_hull_meV_per_atom": 0, "magnetic_order": "none"}, "run_times": {"this_property": ["r²SCAN+rVV10 single point with band energies (8 atoms, 120 k-points, bands at 48 k-points): 17 s on 4 vCPUs (AMD EPYC).", "r²SCAN+rVV10 single point with band energies, 5 runs (8 atoms, 120 k-points): from 12 s (bands at 247 k-points) to 15 s (bands at 320 k-points) on 16 vCPUs (AMD EPYC), summing to 67 s.", "BoltzTraP2, band interpolation and Boltzmann transport (8 atoms, 4 bands, 773 irreducible k-points): 18 s on 4 vCPUs (AMD EPYC).", "Together these used 20 vCPU-minutes."]}}